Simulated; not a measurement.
{"formula": "C6Br2F4", "space_group": "P2_1/c", "property": "refractive index and optical absorption", "method": {"name": "r²SCAN+rVV10 by independent particles, moved to HSE06's gap, without excitons, local fields, phonons or spin–orbit coupling", "program": "dft", "known_error": "In our tests on three crystals of molecules or rare-gas atoms the refractive index was 6 to 9% too high, partly because their relaxed cells are denser than the measured ones."}, "notes": ["Local fields, which are strong in a molecule or a molecular ion, would lower the index most along its bonds, and can halve the birefringence.", "The onsets rest on HSE06's gap, which is too narrow in such crystals, and leave out excitons, which lower a real edge and so take back much of that error, or reverse it. In our two tests, that gap lay 0.3 and 0.4 eV above the measured edge of absorption.", "The remaining notes are on the crystal's structure and ground state.", "In a crystal of molecules, the gap in r²SCAN+rVV10 was typically 35 to 45% narrower than by G₀W₀ in our tests."], "structure": {"cell": {"a": 6.028, "b": 24.15, "c": 5.006, "beta": 94.79}, "sites": [["C", "4e", 0.0173, 0.1794, 0.1779], ["C", "4e", 0.0623, 0.1071, 0.8586], ["C", "4e", 0.1378, 0.5834, 0.582], ["C", "4e", 0.1394, 0.1551, 0.9869], ["C", "4e", 0.1844, 0.657, 0.2613], ["C", "4e", 0.2592, 0.6089, 0.3922], ["Br", "4e", 0.2462, 0.5201, 0.7633], ["Br", "4e", 0.3523, 0.692, 0.0126], ["F", "4e", 0.0966, 0.2248, 0.3012], ["F", "4e", 0.1823, 0.085, 0.6748], ["F", "4e", 0.3288, 0.1782, 0.9246], ["F", "4e", 0.4532, 0.5872, 0.3379]], "relaxed_in": "r²SCAN+rVV10", "starting_structure": "a measured one from the Crystallography Open Database"}, "values": {"refractive_index_at_long_wavelengths": 1.76, "electronic_permittivity": 3.09, "refractive_index_at_589_nm": 1.8, "refractive_index_at_589_nm_by_polarisation": {"at 43° from c": 1.65, "along b": 1.83, "at 38° from a": 1.9}, "birefringence_at_long_wavelengths": 0.222, "birefringence_at_589_nm": 0.243, "abbe_number": 26, "onset_of_direct_absorption_at_1_per_μm_eV": 4.9, "onset_above_band_gap_eV": 0.58, "onset_of_direct_absorption_at_10_per_μm_eV": 5.32, "direct_absorption_at_589_nm_per_μm": 0, "efficiency_of_an_ideal_solar_cell_0.5_μm_thick_by_direct_absorption_percent": 0.0}, "ground_state": {"method": "r²SCAN+rVV10", "program": "dft", "energy_above_hull_meV_per_atom": 286, "magnetic_order": "none"}, "notes_on_the_results": {"notes": ["Every transition is moved up by 0.94 eV, which makes the least direct gap 4.33 eV, as in HSE06. That is also its band gap, to within 0.02 eV.", "The transition across r²SCAN+rVV10's least direct gap, at Γ, is forbidden or nearly so: its Kane energy 2|p|²/m is under 0.01 eV. The first transition at that point whose mean Kane energy is 1 eV or more lies 1.03 eV higher.", "Direct absorption that is under 1 per μm, but can still matter in a thick piece, begins at the least direct gap of 4.33 eV.", "Some polarisation reaches 1 per μm at 4.79 eV, and at 5.08 eV all of them do, a spread of 0.29 eV. The first polarisation lies at 46° from a and the last at 31° from c, 80° apart.", "Up to 11 eV, the mean ε₂, smoothed by 0.1 eV, has peaks of 9.1 at 5.7 eV, 0.92 at 7.5 eV, 2.1 at 9.1 eV and 3.4 at 10.5 eV."]}, "run_times": {"this_property": ["HSE06 single point with band energies (48 atoms, 12 k-points, bands at 7 k-points): 53 s on 32 vCPUs (Intel Xeon).", "r²SCAN+rVV10 single point with independent-particle optics (48 atoms, 24 k-points, 12-point k-mesh for the optics, 283 bands, k·p interpolation between the k-points): 54 s on 16 vCPUs (Intel Xeon).", "r²SCAN+rVV10 single point with independent-particle optics (48 atoms, 24 k-points, 1 k-point for the optics, 77 empty bands): 49 s on 16 vCPUs (Intel Xeon).", "Together these used 56 vCPU-minutes."]}}